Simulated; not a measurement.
{"formula": "(H3O)(H2)Cl·2H2O", "space_group": "Cc", "property": "band gap", "method": {"name": "HSE06, without phonons or spin–orbit coupling, but for the values that name the coupling", "program": "dft", "known_error": "In our tests on crystals of molecules or rare-gas atoms, HSE06's gap was 2 to 4.6 eV narrower than our G₀W₀'s and 3.8 narrower than one measured band gap, though 0.3 above one edge of absorption."}, "notes": ["Coordinates of k are in the reciprocal axes of the conventional cell."], "caution": "The crystal's structure or ground state is in some doubt; see the notes after the results.", "values": {"band_gap_eV": 7.63, "gap_type": "indirect", "valence_top_at": "zone-boundary point k = (0, 1, 0)", "conduction_bottom_at": "Γ", "least_direct_gap_eV": 7.73, "least_direct_gap_at": "Γ", "band_gap_with_spin_orbit_eV": 7.6}, "structure": {"cell": {"a": 8.967, "b": 9.112, "c": 6.434, "beta": 105.22}, "sites": [["O", "4a", 0, 0.0455, 0], ["O", "4a", 0.0787, 0.2883, 0.1939], ["O", "4a", 0.2391, 0.4467, 0.9612], ["H", "4a", 0.0308, 0.1429, 0.0807], ["H", "4a", 0.1332, 0.2711, 0.346], ["H", "4a", 0.0807, 0.0301, 0.5618], ["H", "4a", 0.1925, 0.4079, 1.0717], ["H", "4a", 0.2299, 0.3651, 0.8586], ["H", "4a", 0.3804, 0.1213, 0.237], ["H", "4a", 0.4246, 0.1813, 0.2013], ["H", "4a", 0.4778, 0.1705, 0.6952], ["H", "4a", 0.3892, 0.5053, 1.0028], ["Cl", "4a", 0.2333, 0.1853, 0.656]], "relaxed_in": "r²SCAN+rVV10", "starting_structure": "a calculated one from the Alexandria database"}, "ground_state": {"method": "r²SCAN+rVV10", "program": "dft", "energy_above_hull_meV_per_atom": 10, "band_gap_eV": 6.66, "magnetic_order": "none"}, "notes_on_the_results": {"notes": ["The gap with spin–orbit coupling is HSE06's, less the 0.03 eV that the coupling takes from the gap in r²SCAN on this structure.", "The remaining notes are on the crystal's structure and ground state.", "The crystal's relaxation moved far from the starting structure."]}, "run_times": {"this_property": ["HSE06 single point with band energies (26 atoms, 3×3×3 k-mesh, bands at 6 k-points): 18 s on 16 vCPUs (Intel Xeon).", "r²SCAN single point (26 atoms, 45 k-points): 14 s on 4 vCPUs (Intel Xeon).", "r²SCAN single point (26 atoms, 160 k-points): 9 s on 16 vCPUs (Intel Xeon).", "r²SCAN single point with band energies, 2 runs (26 atoms, 45 k-points): 8 s (bands at 26 k-points) and 16 s (bands at 106 k-points) on 16 vCPUs (Intel Xeon).", "r²SCAN+SOC single point with band energies (26 atoms, 45 k-points, with a search for the band edges over many further k-points): 50 s on 16 vCPUs (Intel Xeon).", "Together these used 28 vCPU-minutes.", "Of these, the runs added for a study of the band edges with spin–orbit coupling (methods run: r²SCAN, r²SCAN+SOC) used 23 vCPU-minutes.", "A calculation may also rest on runs that weren't added for it."]}}